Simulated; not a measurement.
{"formula": "YAg2", "space_group": "I4/mmm", "property": "relaxed structure and ground state", "method": {"name": "optB86b-vdW", "program": "VASP 6.6.1", "in_general": "The crystal is relaxed with density functional theory in VASP, a plane-wave PAW code, using optB86b-vdW, a nonlocal van der Waals functional, with spin. DFT starts from a learned potential's guess (PET-MAD or PET-OMat) where that lies near the starting structure, and from the starting structure too where the guess goes far. A few collinear magnetic orders are tried wherever a moment survives, and the relaxation keeps the starting symmetry unless such an order lowers it. All this is at 0 K, for perfectly ordered crystals, without zero-point energy, spin–orbit coupling or a Hubbard U. VASP gives the energies, forces and stresses, and our own optimiser moves the atoms and the cell, with the stress corrected for the finite cutoff."}, "structure": {"cell": {"a": 3.705, "c": 9.168}, "sites": [["Y", "2a", 0, 0, 0], ["Ag", "4e", 0, 0, 0.3301]], "relaxed_in": "optB86b-vdW", "starting_structure": "a calculated one from the Materials Project", "before_relaxation": {"space_group": "I4/mmm", "cell": {"a": 3.72, "c": 9.217}, "sites": [["Y", "2a", 0, 0, 0], ["Ag", "4e", 0, 0, 0.3293]]}}, "values": {"volume_Å3_per_atom": 20.98, "density_g_per_cm3": 8.04, "formation_energy_eV_per_atom": -0.362, "band_gap_eV": 0.0, "magnetic_order": "none"}, "notes_on_the_results": {"notes": ["Relaxed YAg₂: space group I4/mmm, 3 atoms in the primitive cell, 20.98 Å³ per atom, 8.04 g/cm³", "Neighbours: Y has 10 Ag (2 at 3.03 and 8 at 3.05 Å). Ag has 5 Ag (4 at 3.00 and 1 at 3.11 Å) and 5 Y (1 at 3.03 and 4 at 3.05 Å). The shortest Y–Y distance is 3.71 Å.", "Formation energy: −0.362 eV per atom, from hcp Y (space group P6_3/mmc) and fcc Ag (space group Fm-3m).", "Magnetism: no moments. No lower state came from starting with parallel spins.", "Band gap (optB86b-vdW): none, so it is a metal. The density of states at the Fermi level, averaged over about 0.1 eV, is 0.41 per eV per atom."]}, "run_times": {"this_calculation": ["VASP, optB86b-vdW single point, 3 runs (3 atoms, light settings): from 16 s (75 k-points, spin-polarised) to 41 s (400 k-points) on 16 vCPUs, summing to 91 s.", "The learned potential PET-OMat, finite-difference Hessian to precondition DFT's relaxation, 2 runs (3 atoms): 9 to 11 s each on 4 vCPUs (AMD EPYC).", "VASP, optB86b-vdW relaxation, 2 runs (3 atoms, 3 steps): 85 s (288 k-points) and 1.9 min (1,600 k-points) on 16 vCPUs (AMD EPYC).", "VASP, optB86b-vdW single point with band energies (3 atoms, 864 k-points, bands at 153 k-points): 55 s on 16 vCPUs (AMD EPYC).", "Together these used 93 vCPU-minutes."]}}